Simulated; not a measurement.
{"formula": "LaRuGe3", "space_group": "I4mm", "property": "electron–phonon coupling and superconductivity", "method": {"name": "Harmonic phonons and their coupling to the electrons by linear response in r²SCAN, without spin–orbit coupling, and then the isotropic Eliashberg equations, with an assumed μ* of 0.13, the conventional value (arXiv:cond-mat/9604124), which we take at the phonons' root mean square energy", "program": "dft", "known_error": "In our tests on 39 superconductors it gave 0.3 to 5.5 times the measured transition temperature, and typically 1.3 times, on 20 its λ was typically 1.5 times the value inferred from experiment, and a few metals that hardly superconduct, or don't, got transitions of up to 12 K."}, "notes": ["The mesh of phonons stands for a supercell 13 Å wide. The electrons' smearing of 0.4 eV, with which the phonons were calculated, can hide a weak charge-density wave. For the sums over the Fermi surface, the phonons and their coupling were interpolated onto a much denser mesh.", "A transition temperature of zero means that none was found down to 0.1 K.", "Our own script gets the gap at 0 K, which is Δ and not 2Δ, from the isotropic transition by Mitrović's fit, the coherence length from that gap, and the penetration depth from λ and the plasma energy, as means over directions for a crystal without defects."], "caution": "Some of these results are doubtful; see the notes after them.", "values": {"electron_phonon_coupling_lambda": 0.37, "lambda_by_the_element_that_moves": {"La": 0.09, "Ru": 0.06, "Ge": 0.23}, "three_lowest_branches_share_of_lambda_percent": 23, "most_strongly_coupled_share_of_the_zone_that_gives_half_of_lambda_percent": 46, "superconducting_temperature_K": 0.15, "superconducting_temperature_at_other_mu_star_K": {"0.10": 0.43, "0.16": 0}, "superconducting_temperature_anisotropic_K": 0.18, "superconducting_temperature_by_mcmillans_formula_K": 0.18, "superconducting_temperature_by_allen_and_dynes_formula_K": 0.18, "superconducting_gap_meV": 0.024, "london_penetration_depth_nm": 58, "coherence_length_nm": 3600, "sommerfeld_coefficient_with_phonon_enhancement_mJ_per_K2_per_mol_of_formula_units": 6.3, "states_of_both_spins_at_fermi_level_per_eV_per_atom": 0.39, "plasma_energy_eV": 4.0, "root_mean_square_fermi_speed_1e6_m_per_s": 0.55, "coupling_weighted_logarithmic_mean_phonon_energy_meV": 15, "coupling_weighted_root_mean_square_phonon_energy_meV": 18, "lambda_times_mean_square_phonon_energy_meV2": 110, "phonon_energy_below_which_half_of_lambda_lies_meV": 15, "highest_phonon_energy_meV": 36}, "structure": {"cell": {"a": 4.432, "c": 10.152}, "sites": [["La", "2a", 0, 0, 0], ["Ru", "2a", 0, 0, 0.3395], ["Ge", "2a", 0, 0, 0.5732], ["Ge", "4b", 0, 0.5, 0.2393]], "relaxed_in": "r²SCAN", "starting_structure": "a calculated one from the Materials Project"}, "ground_state": {"method": "r²SCAN", "program": "dft", "energy_above_hull_meV_per_atom": 0, "magnetic_order": "none"}, "notes_on_the_results": {"notes": ["The anisotropic transition temperature is from equations that let the gap vary over the Fermi surface, and follow the density of states away from the Fermi level. At a quarter of that temperature, the middle 90% of the states at the Fermi level have gaps of 0.021 to 0.032 meV, a spread of 43% of their mean. With a transition under 1 K, that spread is unsure, and isn't among the values.", "With an eighth of the points on the mesh for the Fermi surface, λ comes out within 1%, and the transition within 0.1 K. The full mesh's density of states is within 3% of the converged one. The phonons' own mesh wasn't refined. At q = (0.5, 0, 0.5) in the reciprocal axes of the cell that is given, where a distortion would double the primitive cell, the phonons are merely interpolated, so an instability there could be missed.", "The remaining notes are on the crystal's structure and ground state.", "Learned potentials relaxed some other structures of this formula and put them higher, and DFT didn't calculate them, so one may still be lower."]}, "run_times": {"this_property": ["r²SCAN single point, 2 runs (5 atoms): 7 s (5×5×5 k-mesh) and 13 s (864 k-points) on 4 vCPUs (Intel Xeon).", "r²SCAN relaxation (5 atoms, 400 k-points, 2 steps): 11 s on 4 vCPUs (Intel Xeon).", "r²SCAN DFPT electron–phonon coupling with its ground state, Boltzmann resistivity and Eliashberg equations (5 atoms, 432 k-points, 16-point q-mesh, 8,192-point fine k- and q-mesh): 33 min on 16 vCPUs (AMD EPYC).", "Together these used 8.9 vCPU-hours."]}}